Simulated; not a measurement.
{"formula": "La3Al2TiO9", "space_group": "C2/m", "property": "band gap", "method": {"name": "HSE06, without phonons or spin–orbit coupling", "program": "dft", "known_error": "In our tests on seven magnetic oxides of Ti or V, HSE06's gap was 0.9 to 2.2 eV wider than the measured one."}, "notes": ["Whether the gap is direct is judged in the zone of the magnetic cell, which is twice as large as the crystal's primitive cell and folds its bands.", "HSE06 can hold up moments and open a false gap in a compound that is really a metal, as many with one d electron or a mixed valence are.", "The remaining notes are on the crystal's structure and ground state.", "r²SCAN+U can choose the wrong magnetic order, or give one to a crystal that really has none.", "A U can give moments to a compound with one d electron that really has none, as it does the metal SrVO₃, and VO₂, whose ions really pair.", "With a U, an order of the d orbitals can distort a crystal far more than it really does."], "structure": {"cell": {"a": 9.456, "b": 5.38, "c": 6.712, "beta": 90.16}, "sites": [["La", "2a", 0, 0, 0], ["La", "4i", 0.3346, 0, 0.6716], ["Al", "4i", 0.3332, 0, 0.1612], ["Ti", "2c", 0, 0, 0.5], ["O", "2b", 0, 0.5, 0], ["O", "4e", 0.25, 0.25, 0], ["O", "4i", 0.1744, 0, 0.3267], ["O", "8j", 0.0842, 0.2547, 0.6781]], "relaxed_in": "r²SCAN+U (U = 1.4 eV on Ti)", "starting_structure": "a calculated one from the Alexandria database"}, "values": {"band_gap_eV": 1.25, "gap_type": "indirect", "least_direct_gap_eV": 1.4, "sizes_of_the_largest_moments_within_atomic_spheres_μB": {"Ti": 0.64}}, "ground_state": {"method": "r²SCAN+U", "program": "dft", "energy_above_hull_meV_per_atom": 37, "band_gap_eV": 0.7, "magnetic_order": "antiferromagnetic"}, "notes_on_the_results": {"notes": ["The remaining notes are on the crystal's structure and ground state.", "The crystal's relaxation began in space group P-3m1 with 15 atoms in the primitive cell, and didn't keep that symmetry."]}, "run_times": {"this_property": ["HSE06 single point with band energies (30 atoms, 30 k-points, bands at 5 k-points, spin-polarised): 79 s on 16 vCPUs (AMD EPYC)."]}}